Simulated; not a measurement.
{"formula": "KMnVTe3", "space_group": "P2_1/m", "property": "orbital make-up of the electronic states", "method": {"name": "r²SCAN+rVV10, with Löwdin's projections of the states", "program": "our DFT code", "known_error": "In our tests on 61 crystals, our DFT code and VASP agreed within 0.05 eV on a centre and 1 point on a share nine times in ten, but another choice of orbitals often changes a share by 10 to 60% of itself, and typically moves a centre by 0.1 eV, or by 0.3 for an early metal's d and 0.7 for a metal's p."}, "notes": ["Our DFT code projects the states on free atoms' orbitals, made orthogonal by Löwdin's method, and our own script averages over energy, so counts and shares are approximate.", "A shell's centre is the mean energy of the middle 80% of its filled states, over all its element's atoms, and its marks are the means around their 10% and 90% points. Its count includes its share of the bonds, so a formally empty shell has one too.", "Energies are from the valence-band top, and states are counted down to −12 eV, or −17 for K 3p, V 3d, Te 5s and Te 5p. A shell may have gaps between its marks, so its centre is a mean and needn't be a level. Weight in a distant band can pull a mark far out, and the centre too.", "The shares of the highest filled and the lowest empty state are means over any states that are degenerate with them. Those within 0.3 eV can differ, since a flatter band nearby can outweigh that state.", "The rest of the states lies in shells that aren't named, such as most elements' outer s, or in no orbital, as between the atoms. Most metals' empty p shells aren't projected on, so their neighbours' counts and shares take in part of that weight.", "These states are calculated without spin–orbit coupling, which would split Te 5p.", "The remaining notes are on the crystal's structure and ground state.", "r²SCAN+rVV10 can choose the wrong magnetic order, or give one to a crystal that really has none."], "caution": "The crystal's structure or ground state is in some doubt; see the notes after the results.", "values": {"filled_shells": {"K 3p": {"electrons_per_atom": 6.0, "centre_eV": -14.51, "lower_mark_eV": -14.6, "upper_mark_eV": -14.5}, "Mn 3d": {"electrons_per_atom": 5.5, "centre_eV": -3.26, "lower_mark_eV": -4.3, "upper_mark_eV": -1.3}, "V 3d": {"electrons_per_atom": 3.8, "centre_eV": -1.52, "lower_mark_eV": -3.5, "upper_mark_eV": -0.6}, "Te 5s": {"electrons_per_atom": 1.8, "centre_eV": -11.1, "lower_mark_eV": -11.8, "upper_mark_eV": -9.0}, "Te 5p": {"electrons_per_atom": 4.8, "centre_eV": -2.66, "lower_mark_eV": -4.4, "upper_mark_eV": -1.0}}, "shares_within_0.3_eV_of_the_valence_band_top_percent": {"Te 5p": 69, "Mn 3d": 16, "V 3d": 12, "Te 5s": 1, "the rest": 3}, "shares_within_0.3_eV_of_the_conduction_band_bottom_percent": {"V 3d": 65, "Te 5p": 30, "Mn 3d": 1, "Te 5s": 1, "the rest": 3}, "shares_of_the_highest_filled_state_percent": {"Te 5p": 78, "Mn 3d": 18, "V 3d": 2, "the rest": 2}, "shares_of_the_lowest_empty_state_percent": {"V 3d": 52, "Te 5p": 37, "Te 5s": 3, "Mn 3d": 1, "the rest": 6}}, "structure": {"cell": {"a": 9.042, "b": 4.166, "c": 10.805, "beta": 119.26}, "sites": [["K", "2e", 0.0457, 0.25, 0.2482], ["Mn", "2e", 0.5255, 0.25, 0.6065], ["V", "2e", 0.4732, 0.25, 0.122], ["Te", "2e", 0.3039, 0.25, 0.841], ["Te", "2e", 0.6883, 0.25, 0.4514], ["Te", "2e", 0.7429, 0.25, 0.8796]], "relaxed_in": "r²SCAN+rVV10", "starting_structure": "a calculated one from the Alexandria database"}, "ground_state": {"method": "r²SCAN+rVV10", "program": "our DFT code", "energy_above_hull_meV_per_atom": 37, "magnetic_order": "antiferromagnetic"}, "notes_on_the_results": {"notes": ["The highest energy at which K 3p holds most of the states is −14.40 eV, and the next band begins 2.05 eV above that.", "The remaining notes are on the crystal's structure and ground state.", "The crystal's relaxation moved far from the starting structure.", "The ground state's band edges weren't searched for again with spin–orbit coupling, so its gap with that may be too wide.", "Calculated moments can open a gap as narrow as this crystal's in one that is really a metal, as r²SCAN's do in TaSe₂, though a real gap may also be wider."]}, "run_times": {"this_property": ["Our DFT code, r²SCAN+rVV10 single point with density of states (24 atoms, 63 k-points, 312-point k-mesh for the density of states, spin-polarised): 4.5 min on 16 vCPUs (Intel Xeon)."]}}